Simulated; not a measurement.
{"formula": "CdSe", "space_group": "P6_3mc", "property": "Seebeck coefficient against doping and temperature", "of": {"carriers": "holes"}, "method": {"name": "Boltzmann equation at a constant relaxation time, on HSE06's bands with spin–orbit coupling, as our own script fitted them to its levels and r²SCAN's", "program": "The DFT code and BoltzTraP2 26.3.1", "known_error": "In our tests on 16 doped crystals with gaps under 1 eV in r²SCAN, it missed 66 measured coefficients by 20 μV/K in the median, and nine in ten by under 70. Our checks add no k-points between the lines that a note describes, so a value can occasionally be off by several times what they show, above all where many bands cross near an edge, as in a supercell."}, "notes": ["Each mass is that of one parabolic band with as many holes and the same conductivity or Seebeck coefficient.", "The values without an axis are for grains of all orientations side by side.", "While one sign of carrier conducts, the coefficient depends on how the relaxation time changes with energy, and not on its length. The second set of values has scattering in proportion to the density of states, which in doped crystals missed measurements by more, nearly always falling short, and sometimes had the wrong sign.", "Doping only moves the Fermi level in the static crystal's bands, which is crude at 10²¹ per cm³. Phonon drag and polarons are left out, and whether the crystal can be so doped or so heated isn't calculated.", "The remaining notes are on the crystal's structure and ground state.", "A crystal with this formula and space group has been made, but this one began from another, predicted structure, and needn't have the same arrangement of atoms."], "caution": "Some of these results are doubtful; see the notes after them.", "structure": {"cell": {"a": 4.316, "c": 14.081}, "sites": [["Cd", "2a", 0, 0, 0], ["Cd", "2b", "1/3", "2/3", 0.2501], ["Se", "2a", 0, 0, 0.1877], ["Se", "2b", "1/3", "2/3", 0.4379]], "relaxed_in": "r²SCAN+rVV10", "starting_structure": "a calculated one from the Open Quantum Materials Database"}, "values": {"net_doping_per_cm3": [1e+18, 1e+19, 1e+20, 1e+21], "seebeck_coefficient_microvolt_per_K": {"300 K": [510, 313, 134, 33], "600 K": [597, 400, 209, 71], "900 K": [653, 456, 262, 109]}, "seebeck_coefficient_with_scattering_by_density_of_states_microvolt_per_K": {"300 K": [462, 267, 96, 3], "600 K": [545, 348, 159, 20], "900 K": [590, 396, 202, 44]}, "seebeck_coefficient_by_axis_microvolt_per_K": {"a": {"300 K": [508, 312, 134, 37], "600 K": [600, 402, 212, 78], "900 K": [659, 462, 269, 118]}, "c": {"300 K": [512, 315, 134, 24], "600 K": [594, 396, 203, 54], "900 K": [642, 444, 249, 88]}}, "conductivity_over_relaxation_time_1e18_per_ohm_m_s": {"300 K": [0.033, 0.33, 3.2, 24], "600 K": [0.031, 0.31, 3.0, 23], "900 K": [0.028, 0.28, 2.7, 22]}, "conductivity_over_relaxation_time_by_axis_1e18_per_ohm_m_s": {"a": {"300 K": [0.032, 0.32, 3.1, 24], "600 K": [0.03, 0.3, 2.9, 24], "900 K": [0.028, 0.28, 2.7, 23]}, "c": {"300 K": [0.034, 0.34, 3.4, 22], "600 K": [0.032, 0.32, 3.1, 21], "900 K": [0.028, 0.28, 2.7, 19]}}, "undoped_seebeck_coefficient_microvolt_per_K": {"900 K": -615}, "undoped_seebeck_coefficient_with_scattering_by_density_of_states_microvolt_per_K": {"900 K": -791}, "undoped_seebeck_coefficient_by_axis_microvolt_per_K": {"a": {"900 K": -612}, "c": {"900 K": -621}}, "undoped_conductivity_over_relaxation_time_1e18_per_ohm_m_s": {"900 K": 0.00072}, "undoped_conductivity_over_relaxation_time_by_axis_1e18_per_ohm_m_s": {"a": {"900 K": 0.00071}, "c": {"900 K": 0.00075}}, "undoped_carriers_of_each_sign_per_cm3": {"900 K": 3100000000000000.0}, "fermi_level_below_the_valence_band_top_eV": {"300 K": [-0.09, -0.02, 0.06, 0.29], "600 K": [-0.23, -0.11, 0.03, 0.27], "900 K": [-0.4, -0.22, -0.03, 0.25]}, "conductivity_mass_in_electron_masses": {"300 K": [0.86, 0.86, 0.87, 1.2], "600 K": [0.92, 0.92, 0.94, 1.2], "900 K": [1.0, 1.0, 1.0, 1.3]}, "seebeck_mass_in_electron_masses": {"300 K": [1.1, 1.1, 1.1, 1.1], "600 K": [1.1, 1.1, 1.1, 1.2], "900 K": [1.2, 1.2, 1.2, 1.3]}, "highest_power_factor_over_relaxation_time_1e10_W_per_m_K2_s": {"300 K": 5.8, "600 K": 14, "900 K": 26}, "doping_at_that_power_factor_per_cm3": {"300 K": 9e+19, "600 K": 2e+20, "900 K": 1e+21}, "seebeck_coefficient_at_that_power_factor_microvolt_per_K": {"300 K": 139, "600 K": 149, "900 K": 109}, "gap_of_these_bands_eV": 1.43}, "ground_state": {"method": "r²SCAN+rVV10", "program": "dft", "energy_above_hull_meV_per_atom": 0, "magnetic_order": "none"}, "notes_on_the_results": {"notes": ["The bands are r²SCAN's, corrected by a fit to HSE06's own levels at 38 k-points. Near the edges the fit misses a point that is left out of it by about 2 meV, on average.", "The bands have a gap of 1.43 eV, against a gap of 0.99 eV in r²SCAN with spin–orbit coupling.", "The sums count the calculated bands' states within 1.2 eV of the band edges, with BoltzTraP2's limit on the Fermi function's argument (fd._FD_XMAX) set to 60. For the second set, our script finds the mean squared velocity at each energy in bins of 0.005 meV, on up to eight randomly shifted k-meshes.", "BoltzTraP2 interpolated the bands from 110 k-points that symmetry leaves distinct, and misses further points near the edges by about 1 meV. The crystal's lattice planes lie up to 14.1 Å apart, so each k-point near a band edge was put on a line of 12 across the zone, at right angles to those planes. As a check, the sums were repeated with lines of half as many, and with a Fourier series that is smoother from one line to the next, each time with other random shifts. That changes the given tables of Seebeck coefficients and conductivities by 3% or less, with a coefficient's size taken as at least 86 μV/K and at most 500.", "The undoped values hang on the gap, and the coefficient above all on the assumption that electrons and holes have the same relaxation time. At 900 K they hold only for a perfect crystal, since a real one's defects can outnumber so few carriers. At 300 and 600 K so few carriers cross the gap that they aren't given.", "The highest power factor is sought among the dopings of 10¹⁷ to 10²¹ per cm³ that give the coefficient the carriers' own sign, and leave the Fermi level within 0.5 eV of the gap. At 900 K it is still rising at one of those limits.", "The remaining notes are on the crystal's structure and ground state.", "At its size, the gap in r²SCAN+rVV10 is typically 20 to 40% too narrow, by our tests, and can be under half the real one."]}, "run_times": {"this_property": ["r²SCAN single point, 2 runs (8 atoms): 8 s (54 k-points) and 14 s (243 k-points) on 4 vCPUs (AMD EPYC).", "r²SCAN single point with band energies, 2 runs (8 atoms, 54 k-points): 9 s (bands at 3 k-points) and 13 s (bands at 46 k-points) on 4 vCPUs (AMD EPYC).", "r²SCAN+SOC single point with band energies, 4 runs (8 atoms, 54 k-points): from 16 s (bands at 16 k-points) to 41 s (bands at 63 k-points) on 16 vCPUs, summing to 98 s.", "r²SCAN+SOC single point with band energies, 2 runs (8 atoms, 54 k-points): 29 s (bands at 3 k-points) and 35 s (bands at 8 k-points) on 4 vCPUs (AMD EPYC).", "Gaussian-process model of a hybrid's correction to the bands, 3 runs: 1 to 2 s each on 4 vCPUs (AMD EPYC), summing to 4 s.", "HSE06+SOC single point with band energies, 4 runs (8 atoms, 32 k-points, light settings): from 1.7 min (bands at 6 k-points) to 2.2 min (bands at 9 k-points) on 32 vCPUs (AMD EPYC), summing to 8.0 min.", "BoltzTraP2, band interpolation and Boltzmann transport, 3 runs (8 atoms, 22 bands): from 13 s (110 irreducible k-points) to 15 s (86 irreducible k-points) on 4 vCPUs (AMD EPYC), summing to 42 s.", "Together these used 4.9 vCPU-hours."]}}